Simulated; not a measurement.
{"film": "Al3Ta", "face": "Al₃Ta(110)", "precursor": "TaF5", "co_reactants": ["AlCl3", "H2"], "about": "A calculated cycle of thermal atomic layer deposition (ALD), in growth on one face of the film itself, so it says nothing of nucleation on another material. Its values are calculated, and use a measurement only where they say so. The precursor and the process may never have been tried, and volatility wasn't calculated. * marks an adsorbed species, (g) a gas and (s) a solid. Formulas show which atoms are joined, and no multiple bonds.", "caveat": "In rev-vdW-DF2's tests of this slab with Cl, CO and an adatom, a finer k-mesh than the energies' moved an energy of adsorption by up to 0.01 eV (0.7%), a wider cell (where the site was the same) by 0.01 eV (0.6%), and more held layers by 0.04 eV (2.3%), where the percentages are of those energies' mean size.", "series": ["Thermal ALD on Al₃Ta(110) with AlCl3 and then H2, in which the metal's precursor changes", "Thermal ALD on Al₃Ta(110) from TaF5, in which the co-reactant changes", "Thermal ALD from TaF5 and AlCl3 and then H2, in which the film or its face changes"], "conditions": "TaF5 at 10 Pa for 2 s, then AlCl3 at 100 Pa for 10 s, then H2 at 100 Pa for 10 s, each followed by 5 s in vacuum. Single TaF5 units are in equilibrium with larger molecules, which are taken to land as such units with no barrier. Single AlCl3 units are in equilibrium with larger molecules, which are taken to land as such units with no barrier.", "method": {"slab": "The slab was cut from the crystal at rev-vdW-DF2's lattice (a = 3.846, c = 8.550 Å), and is 8.1 Å thick, with its lowest 57% of atoms held and Al outermost. In rev-vdW-DF2 it had the lowest surface energy of 23 endings of 9 low-index faces that aren't polar, each in its smallest cell, at chemical potentials midway between those of the film's equilibria with its two neighbouring solids.", "dft": "Plane-wave PAW DFT in our DFT code. Each adsorbed fragment and each step was calculated alone on a slab about 11 to 14 Å wide. Learned potentials proposed poses and paths, and rev-vdW-DF2 gave the structures and the adsorbates' harmonic vibrations. r²SCAN+rVV10, optB88-vdW and RPBE are single points on those. optB88-vdW is close kin to rev-vdW-DF2, so their agreement shows little. RPBE has no dispersion, and can leave a molecule unbound on those structures, which acts as a false barrier to its landing, so its kinetics means little for bulky precursors.", "network": "The steps were listed by rule: the loss of each ligand, the scissions of small fragments, chosen transfers of H and of ligands, and the ways to volatile products. A step outside that list may be faster. A metal complex or silane that any of our cycles doses is taken only in the pose in which it lands, even where a step makes it on the face. Some have a form that is lower by 0.2 to about 2 eV, so such a step can be far too slow. The co-reactant by itself runs on all this cycle's steps, which depend on the precursor's ligands, so its own deposit, and whether growth counts as self-limited, can differ greatly between cycles on one face.", "rates": "Harmonic transition-state theory, on the adsorbates' own modes less a saddle's lowest, with those under 50 cm⁻¹ raised to that, and ideal gases with their full entropy. There's no tunnelling, and equivalent paths count once. Diffusion and a molecule's landing in its adsorbed state are assumed to have no barrier. An atom joins or leaves a solid, with no barrier, as a bare adatom. On a flat face a lone one usually lies well above the solid, so the last ligand may leave more easily at a real step or island. A metal atom can also do so with one of the face's O, as at a kink, and in a further run with one halogen. Either can give etching, which may or may not be real. Where DFT's layers of a compound film's own elements, or of Al or Zn, gather into islands, atoms also pass straight between those and the solids, which can speed etching as well as growth, though a step's values are a lone adatom's. Other atoms first have to leave theirs.", "simulation": "Our own mean-field rate equations, with 15 sites a nm² and nothing fitted to measurements, ran from the clean face for up to 100 cycles. Residues can go on building up for thousands, so even a growth that isn't marked as still changing may later fall, or stop. By-products never return, one with a metal, Si or B but no C or H leaves no faster than its vapour pressure in that functional allows (where it isn't also a reactant, and the calculated solids and 100 Pa of O2 can make it up; RPBE's is often many powers of ten above the others', and can give false etching), and the face keeps its structure. In a cycle, residues stay on top and block the face, and a solid that their chemical potentials favour is only noted. The precursor was also run by itself, on the steps that all its cycles on this face share, and once more with its metal's carbides, nitrides, oxides and phosphides free to grow and one atomic layer of the film within reach. Any carbon of its own can also become graphite, with no barrier, in a third such run, and in no other. In those three its own O, and its N except on a nitride, are crowded as its other fragments are. No other solid has a surface of its own, so the model can miss the growth of an oxide that ends a real window. The cycles ended sooner only where they repeated exactly, or were very slow to integrate. Any others are marked as still changing if their deposit varied by over 5% plus 0.005 atoms a nm² in the last 30, unless they swing. A swing's mean can depend on the time steps. The metal and each calculated compound of the film's two elements can grow, with no barrier to nucleation or to mixing, though a bare metal atom reaches a compound only through its pure solid, and one atomic layer of the earlier film can react in each cycle, or in the whole of a reactant's run by itself. Many windows rest on that depth. Bare foreign adatoms that are under 1e-20 a site name no solid, unless the face also holds islands of them, or bare carbon chains.", "crowding": "A fragment's binding weakens as in DFT's layers of it, or of one with the same two or more atoms other than H, and steeply beyond the densest, which a small cell can make too sharp for a large ligand. Any other, and NH3, is raised by the layer's spreading pressure times its van der Waals footprint, and if it's volatile by at most its binding. Any attraction in DFT's layers is left out, unless single atoms gather into islands. A gas with a calculated vapour pressure counts as volatile above 1e-4 Pa, a sharp switch that can itself start or stop the growth. Only this cycle's own layers lend their curves, so another cycle on this face may crowd the same fragment differently. A molecule that may lie on top of the layer takes almost no room, so one that evaporates slowly can pile up past a layer. A metal complex's saddle is raised as its reactants are, and any other by the mean of its two sides. There are no hydrogen bonds between unlike species, so NH3 and H2O are hindered too much. In 5678 of our rev-vdW-DF2 calculations of a fragment or a saddle in a layer of another, made after this rule was chosen, the mean rise was 0.52 eV, and 0.80 eV by this rule, whose mean error was 0.50 eV (77% of the rises' mean size). 40% of those layers were of O, CO, Cl or F, and 75% on pure metals. A full layer can jam, since a step's products need their whole size in it, which can give a false lack of growth. Growth can be very sensitive to those sizes: making one residue 7% smaller cut one cycle's a hundredfold, and giving fragments that differ only in H their own sizes, in place of one, moved some onsets by over 200 K, in several functionals alike. The model also assumes that H crowds only H, that bare metal atoms crowd only each other, that a co-reactant's own O, N, halogen, Si, B, Al or Zn species crowd only each other (but for O beside a halide or oxide precursor), and that all the rest crowd each other. In DFT's layers those groups do crowd each other. The assumption stands in for a real layer's defects and for reactions on top of it, so the groups' amounts can add up to more than a real face holds. One further run has a single group."}, "checks_against_measurements": ["This model missed our pass mark against published processes (70% of each outcome right, and temperatures within 50 K, better than guessing their median and 75% in order). So did an earlier version, whose cases guided its changes. It ran at its own doses, on flat faces, and is fitted to no case, but wasn't built blind to any. Growth counted, self-limited or not, at any temperature that the paper tried, unless one foreign solid stayed favoured. The figures are rev-vdW-DF2's. Its new cases are too few for a pass. Of 6 processes that grew the metal, it grew it in 3, but all of those are just old cases with one more dose. In 6 that grew an oxide or a nitride, it grew no metal, but nothing else either. For 7 precursors, its temperatures of decomposition were a mean 219 K from the published ones (42% of the absolute temperature; +162 K with its sign), or 120 K (23%; +40 K) if their carbon can become graphite, against 85 K for guessing their median. Many of the published ones are only upper bounds, and one is disputed. On the old cases, which are no test of the changes, it grew the metal in 19 of the 24 that did (RPBE in 4, and rev-vdW-DF2 in 2 if every adsorbate crowds every other), and wrongly in 3 of the 11 that didn't. It was off by 78 K (16%; +58 K) in 18 lowest reported temperatures of growth, against 47 K for guessing, and by 267 K (50%; +255 K) in 8 of decomposition, or 126 K (24%; +37 K) with graphite, against 86 K. Temperatures outside 50 to 650 °C count as those ends, and without graphite 9 of the 15 precursors didn't decompose below 650 °C. Most of the processes that grew the metal burn the ligands of Ru, Rh or Ir, and none confirms the model's growth from a chloride, or of a silicide or an aluminide.", "Against the tabulated enthalpies of 26 whole reactions of 12 precursors (halides, carbonyls and RuO₄), for each molecule of precursor, the mean absolute error was 1.57 eV (47% of the mean size) in rev-vdW-DF2, 1.59 (47%) in r²SCAN+rVV10, 1.94 (57%) in optB88-vdW and 1.76 (52%) in RPBE. Every one was too far uphill in every method, so the methods' spread doesn't show this error. VASP repeated three of them in all but RPBE, and was a further 0.05 to 0.36 eV uphill (2% to 13% of the error). In rev-vdW-DF2, 93 differences between them of over 0.3 eV (5.1 on average) were 15% off, and 95% had the right sign. So rev-vdW-DF2 missed our pass mark (0.5 eV and 15%). For 3 that burn two precursors' ligands, the mean absolute error was 5.53 eV (8.9% of the mean size) in rev-vdW-DF2, 4.46 (7.1%) in r²SCAN+rVV10, 5.67 (9.1%) in optB88-vdW and 4.88 (7.8%) in RPBE. So rev-vdW-DF2 missed our pass mark (the same).", "Against 15 barriers of small molecules on Ru, Rh, Ir and NiAl, derived from measurements (three are those of functionals that match molecular beams, one of them RPBE), the mean absolute error was 0.41 eV (46% of the mean size) in rev-vdW-DF2, 0.50 (55%) in r²SCAN+rVV10, 0.35 (39%) in optB88-vdW and 0.16 (18%) in RPBE. On average rev-vdW-DF2 put the 7 from the gas 0.56 eV (77%) too low, the 5 splittings on the surface 0.29 eV (31%) too low and the 3 recombinations 0.28 eV (22%) too high. In rev-vdW-DF2, 29 differences between them of over 0.2 eV (0.87 on average) were 58% off, and 86% had the right sign. So rev-vdW-DF2 missed our pass mark (0.2 eV and 25%, with differences under 50% off and 85% right in sign). RPBE met it. Trends between faces are barely tested. No measured case had a halogen, a precursor or a large ligand, or was on Mo or a silicide.", "Against 9 binding energies of H, O and small molecules on Ru, Rh and Ir, derived from measurements, the mean absolute error was 0.33 eV (29% of the mean size) in rev-vdW-DF2, 0.49 (43%) in r²SCAN+rVV10, 0.33 (29%) in optB88-vdW and 0.29 (25%) in RPBE. In rev-vdW-DF2, all of them were too strong. RPBE's error is mostly that of NH₃ and two alkanes, which it binds too weakly or not at all. In rev-vdW-DF2, 7 differences between them of over 0.2 eV (0.61 on average) were 25% off, and 100% had the right sign. So rev-vdW-DF2 missed our pass mark (0.2 eV and 25%, with differences under 50% off and 85% right in sign). Trends between faces are barely tested. No measured case had a halogen, a precursor or a large ligand, or was on Mo or a compound."], "this_network": {"fragments": 39, "steps": {"with a saddle": 49, "with no saddle on their lowest proposed path": 1, "with an estimated top": 1, "dropped, since a fragment of theirs falls apart by itself": 2}, "layers": 7}, "how_steps_are_given": "Each functional's list is the reaction energy and the barrier (electronic, in eV), and log10 of the rate constant per second at 200, 300 and 400 °C. All are for the bare face, and count from reactants that lie apart, so crowding changes them. A rate is the constant times each reactant's coverage, and a landing's is for one site at its dose's pressure. The bonds and the prefactor are rev-vdW-DF2's, and the prefactor goes with the electronic barrier at 300 °C. The lists of fastest steps rank only scissions, chosen transfers and desorption, and not additions or most other reverse steps, which may be faster.", "cycle": {"simulation": "rev-vdW-DF2's at 450 °C", "outcome": "self-limited growth, off the film's composition", "its last cycle's balance for each Ta atom, to two figures, without traces but with side reactions, which an endless supply of gas can make huge": "3.5 TaF5(g) + 7.7 AlCl3(g) + 3.7 H2(g) → Ta(s) + 0.093 TaCl5(g) + 2.4 TaF4(g) + 7.7 AlCl2F(g) + 7.3 HCl(g) + 0.082 HF(g)", "route": "One closed route along that cycle's net flows, for one unit of Ta. Others run beside it, so its net reaction needn't be the balance.", "net": {"reaction": "TaF5(g) + 5 AlCl3(g) + 5/2 H2(g) → Ta(s) + 5 AlCl2F(g) + 5 HCl(g)", "electronic energy, and free energy at 200, 300 and 400 °C with each gas at 1 bar, in eV": {"rev-vdW-DF2": [4.1, 2.82, 2.55, 2.28], "r²SCAN+rVV10": [4.46, 3.17, 2.9, 2.63], "optB88-vdW": [4.4, 3.11, 2.84, 2.57], "RPBE": [4.17, 2.89, 2.62, 2.35]}, "agreement": "The functionals agree on the sign at 300 °C, where they differ by up to 0.35 eV, or 13% of its mean size.", "by_other_methods": {"about": "Enthalpy at 298 K, partly from measurement. The gases and the solid's free atoms are in each method, in Gaussians, with rev-vdW-DF2's vibrations. The atoms condense by their elements' measured enthalpies of sublimation (CRC Handbook, 2000), and a compound forms from its elements in rev-vdW-DF2. It has no spin–orbit coupling, whose lowering of a heavy atom would put deposition further downhill. No rate or simulation uses it. Against the tabulated enthalpies of 12 reductions of gaseous halides and oxides by H₂, the mean absolute error was 0.46 eV (20% of the mean size) in ωB97M-V, 0.55 (23%) in ωB97M(2) and 0.35 (15%) in CCSD(T). So ωB97M-V missed our pass mark (0.5 eV and 15%). On the 26 reactions by which the slabs' methods were checked, the mean absolute error was 0.72 eV (21% of the mean size) in ωB97M-V, 0.85 (25%) in ωB97M(2) and 0.32 (9.4%) in CCSD(T). On the 3 that burn ligands, the mean absolute error was 1.68 eV (2.7% of the mean size) in ωB97M-V, 1.68 (2.7%) in ωB97M(2) and 0.32 (2.1%) in CCSD(T) (on the 1 that gave a value). No scored case had Rh or Ir.", "enthalpy_at_25_°C_eV": {"CCSD(T)": 3.81, "ωB97M-V": 3.77, "ωB97M(2)": 4.03}}}, "doses": [{"dose": "TaF5", "sum": "TaF5(g) → Ta(s) + 5 F*", "steps": [{"step": "TaF5(g) → TaF5*", "rev-vdW-DF2": [-2.21, 0.0, 3.7, 3.6, 3.6], "r²SCAN+rVV10": [-2.57, 0.0, 3.5, 3.6, 3.6], "optB88-vdW": [-2.34, 0.0, 3.7, 3.6, 3.6], "RPBE": [-0.88, 0.0, 3.7, 3.6, 3.6]}, {"step": "TaF5* → TaF4* + F*", "rev-vdW-DF2": [-0.12, 0.11, 11.8, 12.0, 12.1], "r²SCAN+rVV10": [-0.01, 0.14, 11.4, 11.7, 11.9], "optB88-vdW": [-0.1, 0.12, 11.7, 11.9, 12.1], "RPBE": [-0.25, 0.07, 12.2, 12.3, 12.4], "bonds_at_the_saddle": "Ta–F 2.45 Å", "log10_prefactor": 13.0}, {"step": "TaF4* → TaF3* + F*", "rev-vdW-DF2": [0.27, 0.52, 7.1, 8.1, 8.7], "r²SCAN+rVV10": [0.38, 0.6, 6.2, 7.3, 8.1], "optB88-vdW": [0.24, 0.49, 7.3, 8.3, 8.9], "RPBE": [0.22, 0.47, 7.6, 8.5, 9.1], "bonds_at_the_saddle": "Ta–F 2.75 Å", "log10_prefactor": 12.6}, {"step": "TaF3* → TaF2* + F*", "rev-vdW-DF2": [0.27, 0.36, 9.3, 9.9, 10.4], "r²SCAN+rVV10": [0.36, 0.46, 8.3, 9.1, 9.7], "optB88-vdW": [0.3, 0.36, 9.3, 9.9, 10.4], "RPBE": [-0.01, 0.27, 10.2, 10.7, 11.1], "bonds_at_the_saddle": "Ta–F 2.82 Å", "log10_prefactor": 13.1}, {"step": "TaF2* → TaF* + F*", "note": "Its top is the highest of several saddles.", "rev-vdW-DF2": [0.22, 0.65, 5.6, 6.8, 7.7], "r²SCAN+rVV10": [0.25, 0.79, 4.1, 5.6, 6.6], "optB88-vdW": [0.19, 0.61, 6.1, 7.2, 8.0], "RPBE": [0.18, 0.77, 4.4, 5.8, 6.8], "bonds_at_the_saddle": "Ta–F 2.77 Å", "log10_prefactor": 12.5}, {"step": "TaF* → Ta* + F*", "rev-vdW-DF2": [0.64, 0.94, 2.5, 4.2, 5.5], "r²SCAN+rVV10": [0.88, 1.2, -0.3, 1.9, 3.5], "optB88-vdW": [0.62, 0.9, 2.9, 4.5, 5.7], "RPBE": [0.83, 1.13, 0.5, 2.6, 4.1], "bonds_at_the_saddle": "Ta–F 3.05 Å", "log10_prefactor": 12.5}, {"step": "Ta* → Ta(s)", "reaction_energy_eV": {"rev-vdW-DF2": -2.2, "r²SCAN+rVV10": -2.41, "optB88-vdW": -2.14, "RPBE": -2.03}}]}, {"dose": "AlCl3", "sum": "5 AlCl3(g) + 5 F* → 5 AlCl2F(g) + 5 Cl*", "steps": [{"step": "AlCl3(g) → AlCl3*", "times": "5", "rev-vdW-DF2": [-2.32, 0.0, 4.0, 4.7, 4.8], "r²SCAN+rVV10": [-2.44, 0.0, 3.1, 4.2, 4.7], "optB88-vdW": [-2.3, 0.0, 3.8, 4.7, 4.8], "RPBE": [-1.45, 0.0, 4.8, 4.8, 4.8]}, {"step": "AlCl3* + F* → AlCl3F*", "times": "5", "rev-vdW-DF2": [-0.15, 0.19, 10.3, 10.7, 10.9], "r²SCAN+rVV10": [-0.19, 0.21, 10.1, 10.5, 10.8], "optB88-vdW": [-0.14, 0.2, 10.2, 10.6, 10.8], "RPBE": [-0.01, 0.24, 9.7, 10.2, 10.5], "bonds_at_the_saddle": "Al–F 3.09 Å", "log10_prefactor": 12.3}, {"step": "AlCl3F* → AlCl2F* + Cl*", "times": "5", "rev-vdW-DF2": [-0.1, 0.02, 12.3, 12.3, 12.3], "r²SCAN+rVV10": [-0.09, 0.03, 12.2, 12.2, 12.3], "optB88-vdW": [-0.12, 0.01, 12.3, 12.4, 12.4], "RPBE": [-0.26, 0.0, 12.5, 12.5, 12.5], "bonds_at_the_saddle": "Al–Cl 2.97 Å", "log10_prefactor": 12.5}, {"step": "AlCl2F* → AlCl2F(g)", "times": "5", "rev-vdW-DF2": [2.39, 2.39, -7.6, -3.3, -0.3], "r²SCAN+rVV10": [2.59, 2.59, -9.6, -5.0, -1.8], "optB88-vdW": [2.39, 2.39, -7.6, -3.3, -0.3], "RPBE": [1.61, 1.61, 0.7, 3.5, 5.5], "log10_prefactor": 17.7}]}, {"dose": "H2", "sum": "5/2 H2(g) + 5 Cl* → 5 HCl(g)", "steps": [{"step": "H2(g) → H2*", "times": "5/2", "rev-vdW-DF2": [-0.06, 0.0, 5.8, 5.7, 5.7], "r²SCAN+rVV10": [-0.05, 0.0, 5.8, 5.7, 5.7], "optB88-vdW": [-0.07, 0.0, 5.8, 5.7, 5.7], "RPBE": [0.01, 0.01, 5.8, 5.7, 5.7]}, {"step": "H2* → 2 H*", "times": "5/2", "rev-vdW-DF2": [0.18, 1.0, 0.3, 1.9, 3.0], "r²SCAN+rVV10": [0.15, 1.01, 0.1, 1.8, 3.0], "optB88-vdW": [0.17, 1.03, -0.1, 1.6, 2.8], "RPBE": [0.28, 1.08, -0.6, 1.2, 2.5], "bonds_at_the_saddle": "H–H 1.22 Å", "log10_prefactor": 10.7}, {"step": "Cl* + H* → HCl*", "times": "5", "rev-vdW-DF2": [1.28, 1.43, -1.0, 1.6, 3.4], "r²SCAN+rVV10": [1.33, 1.48, -1.6, 1.1, 3.0], "optB88-vdW": [1.34, 1.52, -2.0, 0.7, 2.7], "RPBE": [1.14, 1.4, -0.7, 1.8, 3.6], "bonds_at_the_saddle": "Cl–H 1.48 Å", "log10_prefactor": 14.1}, {"step": "HCl* → HCl(g)", "times": "5", "rev-vdW-DF2": [0.28, 0.28, 11.2, 11.6, 11.9], "r²SCAN+rVV10": [0.27, 0.27, 11.3, 11.7, 11.9], "optB88-vdW": [0.3, 0.3, 11.0, 11.4, 11.7], "RPBE": [0.05, 0.05, 13.0, 13.1, 13.1], "log10_prefactor": 14.1}]}]}, "competing_reactions": {"fastest_steps_of_each_reactant_and_ligand": {"TaF5*": [{"step": "TaF5* + AlCl2* → TaF4* + AlCl2F*", "rev-vdW-DF2": [-0.85, 0.07, 11.9, 12.0, 12.1], "r²SCAN+rVV10": [-0.85, 0.06, 12.1, 12.2, 12.2], "optB88-vdW": [-0.86, 0.06, 12.0, 12.1, 12.2], "RPBE": [-0.92, 0.12, 11.4, 11.6, 11.8], "bonds_at_the_saddle": "Ta–F 2.52 Å, F–Al 2.57 Å", "log10_prefactor": 12.7}, {"step": "TaF5* → TaF4* + F*", "values": "as above"}, {"step": "TaF5* + AlCl3* → AlCl3F* + TaF4*", "rev-vdW-DF2": [-0.27, 0.28, 9.6, 10.1, 10.5], "r²SCAN+rVV10": [-0.2, 0.29, 9.5, 10.0, 10.4], "optB88-vdW": [-0.24, 0.29, 9.5, 10.0, 10.4], "RPBE": [-0.27, 0.35, 8.9, 9.5, 10.0], "bonds_at_the_saddle": "Ta–F 2.83 Å, F–Al 2.62 Å", "log10_prefactor": 12.6}, {"step": "TaF5* → TaF5(g)", "rev-vdW-DF2": [2.21, 2.21, -4.7, -0.7, 2.0], "r²SCAN+rVV10": [2.57, 2.57, -8.5, -3.9, -0.7], "optB88-vdW": [2.34, 2.34, -6.1, -1.9, 1.0], "RPBE": [0.88, 0.88, 9.5, 11.0, 12.0], "log10_prefactor": 18.7}], "AlCl3*": [{"step": "TaF5* + AlCl3* → AlCl3F* + TaF4*", "values": "as above"}, {"step": "AlCl3* → AlCl2* + Cl*", "rev-vdW-DF2": [0.48, 0.54, 7.5, 8.5, 9.2], "r²SCAN+rVV10": [0.56, 0.63, 6.5, 7.7, 8.5], "optB88-vdW": [0.5, 0.54, 7.5, 8.5, 9.2], "RPBE": [0.39, 0.44, 8.5, 9.3, 9.9], "bonds_at_the_saddle": "Al–Cl 5.23 Å", "log10_prefactor": 13.2}, {"step": "AlCl3* → AlCl3(g)", "rev-vdW-DF2": [2.32, 2.32, -7.3, -3.2, -0.4], "r²SCAN+rVV10": [2.44, 2.44, -8.6, -4.3, -1.3], "optB88-vdW": [2.3, 2.3, -7.2, -3.1, -0.3], "RPBE": [1.45, 1.45, 1.9, 4.4, 6.1], "log10_prefactor": 17.1}], "H2*": [{"step": "H2* → H2(g)", "rev-vdW-DF2": [0.06, 0.06, 11.6, 11.5, 11.5], "r²SCAN+rVV10": [0.05, 0.05, 11.6, 11.5, 11.5], "optB88-vdW": [0.07, 0.07, 11.5, 11.4, 11.4], "RPBE": [-0.01, 0.0, 12.3, 12.1, 12.0], "log10_prefactor": 12.0}, {"step": "H2* → 2 H*", "values": "as above"}, {"step": "H2* + F* → HF* + H*", "rev-vdW-DF2": [1.51, 1.52, -5.8, -3.0, -1.1], "r²SCAN+rVV10": [1.54, 1.56, -6.3, -3.4, -1.4], "optB88-vdW": [1.6, 1.6, -6.8, -3.8, -1.7], "RPBE": [1.4, 1.46, -5.3, -2.6, -0.7], "bonds_at_the_saddle": "H–H 1.63 Å, H–F 0.96 Å", "log10_prefactor": 10.3}]}, "the_precursor_alone": {"about": "One dose and purge of the precursor on the clean face at 400 °C, in rev-vdW-DF2's simulation.", "gases_given_off_less_taken_up_per_nm2": {"AlF(g)": 6.5, "TaF5(g)": -5.6, "AlF3(g)": 0.56, "TaF4(g)": 0.38}, "left_on_each_nm2": {"F*": 5.9, "AlF3*": 4.1}, "one_of_its_routes": "TaF5(g) → Ta(s) + 5 F*", "steps": [{"step": "TaF5(g) → TaF5*", "values": "as above"}, {"step": "TaF5* → TaF4* + F*", "values": "as above"}, {"step": "TaF4* → TaF3* + F*", "values": "as above"}, {"step": "TaF3* → TaF2* + F*", "values": "as above"}, {"step": "TaF2* → TaF* + F*", "values": "as above"}, {"step": "TaF* → Ta* + F*", "values": "as above"}, {"step": "Ta* → Ta(s)", "values": "as above"}]}, "by_thermodynamics": {"about": "Each reactant's most favourable overall reaction by itself or with the film, whatever its rate, among the calculated solids and this network's gases, by rev-vdW-DF2's free energy at 300 °C.", "TaF5": {"reaction": "13/15 Al3Ta(s) + TaF5(g) → 14/15 Ta2Al(s) + 5/3 AlF3(s)", "electronic energy, and free energy at 200, 300 and 400 °C with each gas at 1 bar, in eV": {"rev-vdW-DF2": [-5.19, -3.97, -3.73, -3.49], "r²SCAN+rVV10": [-5.95, -4.73, -4.49, -4.26], "optB88-vdW": [-5.68, -4.45, -4.22, -3.98], "RPBE": [-3.37, -2.15, -1.91, -1.67]}, "agreement": "The functionals agree on the sign at 300 °C, where they differ by up to 2.58 eV, or 72% of its mean size."}, "AlCl3": {"reaction": "AlCl3(g) → 1/2 [AlCl3]2(g)", "electronic energy, and free energy at 200, 300 and 400 °C with each gas at 1 bar, in eV": {"rev-vdW-DF2": [-0.63, -0.22, -0.14, -0.06], "r²SCAN+rVV10": [-0.72, -0.3, -0.23, -0.15], "optB88-vdW": [-0.65, -0.24, -0.16, -0.08], "RPBE": [-0.46, -0.05, 0.03, 0.11]}, "agreement": "The functionals disagree on the sign at 300 °C, where they differ by up to 0.26 eV, or 186% of its mean size."}, "H2": "none"}, "decomposition_in_the_gas": {"method": "Single points in Gaussian bases in our DFT code, on PBE0-D3(BJ) structures, for the single steps that a search with the learned potential OrbMol-v2 found likeliest. Saddles have transition-state theory's rates, and bonds that break without one a ceiling, from rejoining at every collision. The rates are for 10 Pa of the vapour in 100 Pa of N2, and are forward ones alone, so less is lost where the products rejoin. Surfaces, chains and routes of several steps aren't counted, and can be far faster. Against 5 measured rates of silanes' and aluminium alkyls' eliminations at high pressure, the rates were off by a mean factor of 18.1 in ωB97M-V, 19.8 in PBE0-D3(BJ) and 86.0 in r²SCAN-D4. As free-energy barriers, in ωB97M-V, 8 differences between them of over 0.2 eV (0.68 on average) were 29% off, and 100% had the right sign. So ωB97M-V missed our pass mark (tenfold, with differences under 50% off and 85% right in sign). No transition metal's rate was checked, nor the slowing at low pressure. These rates aren't in the simulation.", "TaF5": {"fastest_at_400_°C": "TaF5 → TaF4 + F", "log10 of a ceiling on the calculated channels' forward rate per second at 200, 300 and 400 °C": {"ωB97M-V": [-45.5, -34.5, -26.7], "PBE0-D3(BJ)": [-44.6, -33.7, -26.1], "r²SCAN-D4": [-46.8, -35.5, -27.6], "ωB97M(2)": [-45.9, -34.7, -26.9], "CCSD(T)": [-46.9, -35.4, -27.5]}, "notes_on_the_results": {"doubts": ["The splitting of Ta2F10 or Ta3F15 isn't counted as decomposition. In ωB97M-V, 1.77% of the formula units in 10 Pa are single TaF5 at 100 °C, and 100% at 400 °C. The total lacks their reactions with each other, and the oligomers' own channels."]}}, "AlCl3": {"fastest_at_400_°C": "AlCl3 → AlCl2 + Cl", "log10 of a ceiling on the calculated channels' forward rate per second at 200, 300 and 400 °C": {"ωB97M-V": [-40.4, -30.4, -24.0], "PBE0-D3(BJ)": [-38.6, -28.8, -22.6], "r²SCAN-D4": [-38.8, -29.1, -22.9], "ωB97M(2)": [-39.3, -29.6, -23.4], "CCSD(T)": [-39.3, -29.6, -23.4]}, "notes_on_the_results": {"doubts": ["The splitting of Al2Cl6 isn't counted as decomposition. In ωB97M-V, 0.134% of the formula units in 10 Pa are single AlCl3 at 100 °C, and 99.8% at 400 °C. The total lacks their reactions with each other, and the oligomers' own channels."]}}, "H2": {"fastest_at_400_°C": "H2 → 2 H", "log10 of a ceiling on the calculated channels' forward rate per second at 200, 300 and 400 °C": {"ωB97M-V": [-39.8, -31.6, -25.8], "PBE0-D3(BJ)": [-38.0, -30.1, -24.5], "r²SCAN-D4": [-39.4, -31.3, -25.6], "ωB97M(2)": [-39.8, -31.6, -25.8], "CCSD(T)": [-40.2, -31.9, -26.1]}}}}, "simulated_growth": {"about": "Simulated every 25 °C. Growth is the metal's atoms a nm² in the last cycle, and counts from 0.15. It's unlimited, as in chemical vapour deposition, if it's over 30 or if a dose of the precursor by itself still deposits over a quarter as much after 200 to 1,900 s of it, on the shared steps, which lack any traps or routes that this cycle's add. That deposit may then still be changing, by tenfold or more. What one reactant deposits otherwise is named at about that share, and etching is a net loss of the metal. Such rates assume an endless supply of gas. Self-limited growth needn't be saturated, since the cycle may clear the residues that stop a reactant by itself. A window is where growth is self-limited, the metal's share of the deposit is within 9 at.% of the film's, the precursor doesn't go on depositing with its residues, and no foreign solid is named. One is named only if it's favoured at the end of every dose (in unlimited growth, of the precursor's), among the elements and the incomplete set of compounds, nearly all binary, that were calculated. The face also has to hold over one atom a nm² of each of its foreign elements, even if only in whole ligands, so a solid may be favoured within a window too. Of several, the one that gains most for each of its atoms is named, though another may be more stable. All four functionals put every checked deposition from a halide, a carbonyl or RuO4 too far uphill, by about half of its enthalpy's mean size, so a lack of growth, or etching, may be false even where they agree.", "doubt": "AlCl2F or AlF or AlF3 leaves as fast as its vapour pressure in the model allows at 125 and 375 °C in rev-vdW-DF2; 200, 425 to 450 and 500 °C in r²SCAN+rVV10; 150 and 425 °C in optB88-vdW. That rate is an upper bound, and the pressure can be several powers of ten off, so any etching, onset or end of growth there is unsure. Near or below the simulated amounts of Cl* and F*, DFT's layers rebuild the face or react, so their saturation is unsure, and a real face may go on reacting.", "rev-vdW-DF2": {"outcomes": {"50 to 125 °C": "no growth of Al3Ta, with solid AlF3 favoured", "150 to 175 °C": "no growth of Al3Ta, with solid TaCl4 favoured", "200 to 425 °C": "no growth of Al3Ta", "450 to 625 °C": "self-limited growth, off the film's composition", "650 °C": "etching; a dose converts or removes nearly all of the main solid within reach, so the amounts may depend on that assumed depth"}, "°C": [100, 150, 200, 250, 300, 350, 400], "Ta in a cycle": [0, 0, 0, 0, 0.0067, 0.025, 0.074], "Al in a cycle": [-0.0053, 0, 0, 0, 0, 0, 0], "Ta from the precursor alone": [0, 0, 0.012, 0.023, 0.017, 0, 0], "still_changing_in_the_last_cycle": "125 °C", "earlier_cycles_that_did_grow_where_the_last_doesn't,_if_ten_or_more": {"150 °C": 17}, "at_400_°C_where_the_cycles_give_no_growth": {"left_on_each_nm2": {"Cl*": 9.2, "F*": 7.8}, "most_limiting_step": "H2* → 2 H*, in the dose and purge of H2. Its barrier on the bare face is 1.00 eV. Made ten times faster both ways, it raises the growth a few cycles later from 0.074 to 0.86, the most of 9 tried that pile up no residue. Over the last 20 of 200 more cycles the mean growth is 0.86 with that haste, and 0.074 without."}}, "r²SCAN+rVV10": {"outcomes": {"50 to 200 °C": "no growth of Al3Ta, with solid AlF3 favoured", "225 to 525 °C": "no growth of Al3Ta", "550 to 650 °C": "self-limited growth, off the film's composition"}, "°C": [100, 150, 200, 250, 300, 350, 400], "Ta in a cycle": [0, 0, 0.082, 0, 0, 0.011, 0.031], "Al in a cycle": [0, 0, -0.14, 0, 0, 0, 0], "Ta from the precursor alone": [0, 0.0092, 0, 0, 0, 0, 0], "earlier_cycles_that_did_grow_where_the_last_doesn't,_if_ten_or_more": {"225 °C": 16}, "at_400_°C_where_the_cycles_give_no_growth": {"left_on_each_nm2": {"Cl*": 9.6, "F*": 6.1}, "most_limiting_step": "H2* → 2 H*, in the dose and purge of H2. Its barrier on the bare face is 1.01 eV. Made ten times faster both ways, it raises the growth a few cycles later from 0.031 to 0.62, the most of 10 tried that pile up no residue. Over the last 20 of 200 more cycles the mean growth is 0.62 with that haste, and 0.031 without."}}, "optB88-vdW": {"outcomes": {"50 to 150 °C": "no growth of Al3Ta, with solid AlF3 favoured", "175 °C": "no growth of Al3Ta, with solid TaCl4 favoured", "200 to 450 °C": "no growth of Al3Ta", "475 to 625 °C": "self-limited growth, off the film's composition", "650 °C": "etching; a dose converts or removes nearly all of the main solid within reach, so the amounts may depend on that assumed depth"}, "°C": [100, 150, 200, 250, 300, 350, 400], "Ta in a cycle": [0, 0.017, 0, 0, 0, 0.0062, 0.025], "Al in a cycle": [0, -0.029, 0, 0, 0, 0, 0], "Ta from the precursor alone": [0, 0, 0.017, 0.027, 0, 0, 0], "still_changing_in_the_last_cycle": "175 °C", "earlier_cycles_that_did_grow_where_the_last_doesn't,_if_ten_or_more": {"175 °C": 15}, "at_400_°C_where_the_cycles_give_no_growth": {"left_on_each_nm2": {"F*": 14, "Cl*": 9.3}, "most_limiting_step": "H2* → 2 H*, in the dose and purge of H2. Its barrier on the bare face is 1.03 eV. Made ten times faster both ways, it raises the growth a few cycles later from 0.025 to 0.4, the most of 9 tried that pile up no residue. Over the last 20 of 200 more cycles the mean growth is 0.4 with that haste, and 0.025 without."}}, "RPBE": {"outcomes": {"50 to 400 °C": "no growth of Al3Ta", "425 to 500 °C": "etching", "525 to 650 °C": "etching; a dose converts or removes nearly all of the main solid within reach, so the amounts may depend on that assumed depth"}, "°C": [100, 150, 200, 250, 300, 350, 400], "Ta in a cycle": [0.0078, 0.031, 0, 0, 0, 0, -0.088], "Al in a cycle": [0, -0.052, 0, 0, 0, 0, -0.26], "Ta from the precursor alone": [0.019, 0, 0, 0, 0, 0, 0], "still_changing_in_the_last_cycle": "100 to 125 °C", "earlier_cycles_that_did_grow_where_the_last_doesn't,_if_ten_or_more": {"100 °C": 33, "200 °C": 12}, "at_400_°C_where_the_cycles_give_no_growth": {"left_on_each_nm2": {"Cl*": 7.6, "F*": 3.4}}}, "rev-vdW-DF2, if every adsorbate crowds every other": {"50 to 125 °C": "no growth of Al3Ta, with solid AlF3 favoured", "150 to 550 °C": "no growth of Al3Ta", "575 °C": "etching", "600 °C": "self-limited growth, off the film's composition", "625 °C": "etching", "650 °C": "etching; a dose converts or removes nearly all of the main solid within reach, so the amounts may depend on that assumed depth"}, "rev-vdW-DF2, if a metal atom can join or leave the film with one halogen, as at a kink": {"50 to 125 °C": "no growth of Al3Ta, with solid AlF3 favoured", "150 to 175 °C": "no growth of Al3Ta, with solid TaCl4 favoured", "200 to 350 °C": "no growth of Al3Ta", "375 to 425 °C": "etching", "450 to 650 °C": "etching; a dose converts or removes nearly all of the main solid within reach, so the amounts may depend on that assumed depth"}}, "one_simulated_cycle": {"about": "Cycle 14 of rev-vdW-DF2's simulation at 450 °C, on each nm². Only the largest amounts are given.", "doses": [{"dose": "TaF5", "gases_given_off_less_taken_up": {"TaF5(g)": -0.78, "TaF4(g)": 0.53, "TaCl5(g)": 0.011}, "left_after_its_purge": {"F*": 11, "Cl*": 8.1}, "change_in_solids": {"Ta(s)": 0.24}}, {"dose": "AlCl3", "gases_given_off_less_taken_up": {"AlCl3(g)": -1.7, "AlCl2F(g)": 1.7, "AlClF2(g)": 0.0063}, "left_after_its_purge": {"Cl*": 9.8, "F*": 8.8}, "change_in_solids": {}}, {"dose": "H2", "gases_given_off_less_taken_up": {"HCl(g)": 1.6, "H2(g)": -0.83, "HF(g)": 0.018, "TaCl5(g)": 0.01}, "left_after_its_purge": {"F*": 8.8, "Cl*": 8.1}, "change_in_solids": {}}]}, "simulated_window_up_to_400_°C": {"rev-vdW-DF2": "none", "r²SCAN+rVV10": "none", "optB88-vdW": "none", "RPBE": "none", "agreement": "No functional has one.", "rev-vdW-DF2, if every adsorbate crowds every other": "none", "rev-vdW-DF2, if a metal atom can join or leave the film with one halogen, as at a kink": "none"}}